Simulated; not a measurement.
{"formula": "RbBiMnTe3", "space_group": "P2_1/m", "property": "effective masses", "method": {"name": "r²SCAN+rVV10 without spin–orbit coupling or phonons, as the bare bands' conductivity masses, averaged over each edge's carriers at 300 K", "program": "The DFT code and BoltzTraP2 26.3.1", "known_error": "We have no test on magnets, whose masses depend strongly on the functional."}, "notes": ["A carrier's mass is the harmonic mean over directions.", "The distance to the next band is the least at one k-point, among the states within 0.1 eV of the edge.", "The moments are held in their order, which a real crystal may have lost at 300 K. Another order, even of nearly the same energy, can halve or double a heavy mass.", "The remaining notes are on the crystal's structure and ground state.", "Without spin–orbit coupling, the gap in r²SCAN+rVV10 of a compound of Pb, Bi or Po can be far wider than the real one, as it is in PbTe and Bi₂Te₃.", "With spin–orbit coupling a gap in r²SCAN+rVV10 is usually too narrow, so it needn't be nearer the real one than the gap without.", "r²SCAN+rVV10 can choose the wrong magnetic order, or give one to a crystal that really has none."], "caution": "Some of these results are doubtful; see the notes after them.", "values": {"electron_mass_mₑ": 0.56, "electron_masses_by_direction_mₑ": {"along b": 0.28, "along [101]": 0.6, "at 2° from [10−1]": 14}, "electron_density_of_states_mass_mₑ": 0.97, "effective_density_of_conduction_states_at_300_K_per_cm3": 2.4e+19, "distance_to_the_next_conduction_band_of_its_spin_eV": 0.17, "hole_mass_mₑ": 1.2, "hole_masses_by_direction_mₑ": {"along b": 0.52, "at 9° from the normal to the bc plane": 2.5, "at 9° from c": 6.1}, "hole_density_of_states_mass_mₑ": 2.6, "effective_density_of_valence_states_at_300_K_per_cm3": 1e+20, "distance_to_the_next_valence_band_of_its_spin_eV": 0.0}, "structure": {"cell": {"a": 9.983, "b": 4.484, "c": 10.403, "beta": 107.25}, "sites": [["Rb", "2e", 0.2006, 0.25, 0.2405], ["Bi", "2e", 0.6687, 0.25, 0.1286], ["Mn", "2e", 0.0776, 0.25, 0.601], ["Te", "2e", 0.1118, 0.25, 0.8703], ["Te", "2e", 0.539, 0.25, 0.8313], ["Te", "2e", 0.7981, 0.25, 0.4693]], "relaxed_in": "r²SCAN+rVV10", "starting_structure": "a calculated one from the Alexandria database"}, "ground_state": {"method": "r²SCAN+rVV10", "program": "dft", "energy_above_hull_meV_per_atom": 10, "magnetic_order": "antiferromagnetic"}, "notes_on_the_results": {"notes": ["Spin–orbit coupling, which is left out, takes much of r²SCAN+rVV10's gap, so the real masses may be far from these, and even several times lighter.", "The magnetic cell is twice as large as the crystal's primitive cell. That folds the bands, so the next band can be the same one, brought from another wavevector.", "The remaining notes are on the crystal's structure and ground state.", "The ground state's band edges weren't searched for again with spin–orbit coupling, so its gap with that may be too wide."]}, "run_times": {"this_property": ["r²SCAN+rVV10 single point with band energies, 7 runs (24 atoms, 56 k-points, spin-polarised): from 32 s (bands at 1 k-point) to 7.6 min (bands at 320 k-points) on 16 vCPUs (Intel Xeon), summing to 32 min.", "BoltzTraP2, band interpolation and Boltzmann transport (24 atoms, 26 bands, 663 irreducible k-points): 23 s on 4 vCPUs (AMD EPYC).", "Together these used 8.6 vCPU-hours."]}}